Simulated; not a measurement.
{"formula": "Tl3OI", "space_group": "P6_3/mmc", "property": "orbital make-up of the electronic states", "method": {"name": "r²SCAN+rVV10, with Löwdin's projections of the states", "program": "our DFT code", "known_error": "In our tests on 61 crystals, our DFT code and VASP agreed within 0.05 eV on a centre and 1 point on a share nine times in ten, but another choice of orbitals often changes a share by 10 to 60% of itself, and typically moves a centre by 0.1 eV, or by 0.3 for an early metal's d and 0.7 for a metal's p."}, "notes": ["Our DFT code projects the states on free atoms' orbitals, made orthogonal by Löwdin's method, and our own script averages over energy, so counts and shares are approximate.", "A shell's centre is the mean energy of the middle 80% of its filled states, over all its element's atoms, and its marks are the means around their 10% and 90% points. Its count includes its share of the bonds, so a formally empty shell has one too.", "What a shell has below the lowest energy that is counted, as in the 2s bands of N, O and F, is left out, so its count can be short.", "Energies are from the valence-band top, and states are counted down to −12 eV, or −17 for Tl 6s. A shell may have gaps between its marks, so its centre is a mean and needn't be a level. Weight in a distant band can pull a mark far out, and the centre too.", "The shares of the highest filled and the lowest empty state are means over any states that are degenerate with them. Those within 0.3 eV can differ, since a flatter band nearby can outweigh that state.", "The rest of the states lies in shells that aren't named, such as most elements' outer s, or in no orbital, as between the atoms.", "These states are calculated without spin–orbit coupling, which would split I 5p and Tl 6p.", "The remaining notes are on the crystal's structure and ground state.", "The gap in r²SCAN+rVV10 is typically 20 to 30% too narrow, by our tests.", "With spin–orbit coupling a gap in r²SCAN+rVV10 is usually too narrow, so it needn't be nearer the real one than the gap without."], "values": {"filled_shells": {"Tl 6s": {"electrons_per_atom": 1.7, "centre_eV": -4.24, "lower_mark_eV": -6.0, "upper_mark_eV": -0.8}, "Tl 6p": {"electrons_per_atom": 0.9, "centre_eV": -3.09, "lower_mark_eV": -5.9, "upper_mark_eV": -0.9}, "O 2p": {"electrons_per_atom": 4.9, "centre_eV": -2.13, "lower_mark_eV": -5.5, "upper_mark_eV": -0.7}, "I 5p": {"electrons_per_atom": 5.2, "centre_eV": -2.19, "lower_mark_eV": -4.0, "upper_mark_eV": -0.9}}, "shares_within_0.3_eV_of_the_valence_band_top_percent": {"O 2p": 40, "Tl 6s": 35, "I 5p": 13, "Tl 6p": 11, "the rest": 1}, "shares_within_0.3_eV_of_the_conduction_band_bottom_percent": {"Tl 6p": 80, "O 2p": 3, "Tl 6s": 2, "I 5p": 2, "the rest": 12}, "shares_of_the_highest_filled_state_percent": {"O 2p": 39, "Tl 6s": 37, "I 5p": 15, "Tl 6p": 8, "the rest": 1}, "shares_of_the_lowest_empty_state_percent": {"Tl 6p": 87, "the rest": 13}}, "structure": {"cell": {"a": 7.179, "c": 6.392}, "sites": [["Tl", "6h", 0.8401, 0.6802, 0.25], ["O", "2a", 0, 0, 0], ["I", "2c", "1/3", "2/3", 0.25]], "relaxed_in": "r²SCAN+rVV10", "starting_structure": "a calculated one, made by putting other elements into a structure from the Materials Project or the Crystallography Open Database and relaxing it with the learned potential PET-OMat"}, "ground_state": {"method": "r²SCAN+rVV10", "program": "our DFT code", "energy_above_hull_meV_per_atom": 0, "magnetic_order": "none"}, "run_times": {"this_property": ["Our DFT code, r²SCAN+rVV10 single point with density of states (10 atoms, 4×4×4 k-mesh, 9×9×9 k-mesh for the density of states): 18 s on 16 vCPUs (Intel Xeon)."]}}